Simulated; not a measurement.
{"formula": "Cu2As2O7", "space_group": "C2/c", "property": "shifts of the vibrations at Γ with pressure", "method": {"name": "harmonic modes at Γ, from force constants by displacements in r²SCAN, in cells with 2% less and more volume, with the shape and atoms relaxed, in the same magnetic order", "program": "The DFT code, with our own scripts for the modes and their slopes", "known_error": "We haven't tested a magnet's slopes against measurement, but in 14 insulators without moments, half of 62 measured slopes, all under 10 cm⁻¹ per GPa, were met within 0.4."}, "notes": ["A Grüneisen parameter is −d ln ν/d ln V, and a slope is that times the frequency over the bulk modulus, both at zero pressure and 0 K.", "In our tests, two codes' Grüneisen parameters differed by up to 0.15 for lines above 170 cm⁻¹, and mostly by up to 0.4 for those from 90 to 150, and none under 90 was compared. For a line near 90 cm⁻¹ that pressure softens fast, they were −5.9 and −4.4.", "Polar modes are taken at their transverse frequencies.", "The cell's angles change too, so the axes' changes needn't add up to the volume's.", "The remaining notes are on the crystal's structure and ground state.", "r²SCAN can choose the wrong magnetic order, or give one to a crystal that really has none."], "caution": "Some of these results are doubtful; see the notes after them.", "values": {"highest_mode_slope_cm-1_per_GPa": 2.9, "highest_mode_gruneisen_parameter": 0.19, "least_gruneisen_parameter_of_modes_from_50_cm-1": null, "modes": [{"frequency_cm-1": 64, "symmetry": "Ag", "allowed_in": "Raman", "gruneisen_parameter": 2.1, "slope_cm-1_per_GPa": 2.3, "kinetic_energy_and_motion": "O 77%, As 20%"}, {"frequency_cm-1": 69, "symmetry": "Au", "allowed_in": "infrared", "gruneisen_parameter": null, "slope_cm-1_per_GPa": null, "kinetic_energy_and_motion": "O 72%, As 16%; bends As₂O₇ groups"}, {"frequency_cm-1": 82, "symmetry": "Bg", "allowed_in": "Raman", "gruneisen_parameter": -0.7, "slope_cm-1_per_GPa": -1.0, "kinetic_energy_and_motion": "As 47%, O 44%; shifts As₂O₇ groups"}, {"frequency_cm-1": 82, "symmetry": "Bu", "allowed_in": "infrared", "gruneisen_parameter": -0.9, "slope_cm-1_per_GPa": -1.3, "kinetic_energy_and_motion": "O 56%, Cu 33%"}, {"frequency_cm-1": 86, "symmetry": "Ag", "allowed_in": "Raman", "gruneisen_parameter": null, "slope_cm-1_per_GPa": null, "kinetic_energy_and_motion": "O 62%, Cu 22%, As 16%; bends As₂O₇ groups"}, {"frequency_cm-1": 93, "symmetry": "Au", "allowed_in": "infrared", "gruneisen_parameter": 0.7, "slope_cm-1_per_GPa": 1.1, "kinetic_energy_and_motion": "Cu 82%, O 17%"}, {"frequency_cm-1": 107, "symmetry": "Bg", "allowed_in": "Raman", "gruneisen_parameter": -1.0, "slope_cm-1_per_GPa": -1.8, "kinetic_energy_and_motion": "O 80%, As 20%; bends As₂O₇ groups"}, {"frequency_cm-1": 115, "symmetry": "Bg", "allowed_in": "Raman", "gruneisen_parameter": 0.5, "slope_cm-1_per_GPa": 0.9, "kinetic_energy_and_motion": "Cu 90%"}, {"frequency_cm-1": 120, "symmetry": "Ag", "allowed_in": "Raman", "gruneisen_parameter": -0.5, "slope_cm-1_per_GPa": -0.9, "kinetic_energy_and_motion": "Cu 72%, O 16%"}, {"frequency_cm-1": 123, "symmetry": "Bu", "allowed_in": "infrared", "gruneisen_parameter": -0.3, "slope_cm-1_per_GPa": -0.6, "kinetic_energy_and_motion": "Cu 47%, O 30%, As 23%"}, {"frequency_cm-1": 138, "symmetry": "Bg", "allowed_in": "Raman", "gruneisen_parameter": 0.3, "slope_cm-1_per_GPa": 0.8, "kinetic_energy_and_motion": "Cu 54%, As 29%, O 18%"}, {"frequency_cm-1": 141, "symmetry": "Bu", "allowed_in": "infrared", "gruneisen_parameter": -2.0, "slope_cm-1_per_GPa": -4.6, "kinetic_energy_and_motion": "O 51%, Cu 36%"}, {"frequency_cm-1": 163, "symmetry": "Bg", "allowed_in": "Raman", "gruneisen_parameter": -1.2, "slope_cm-1_per_GPa": -3.2, "kinetic_energy_and_motion": "O 73%, As 16%; turns As₂O₇ groups"}, {"frequency_cm-1": 170, "symmetry": "Ag", "allowed_in": "Raman", "gruneisen_parameter": 0.66, "slope_cm-1_per_GPa": 1.9, "kinetic_energy_and_motion": "Cu 59%, As 21%, O 20%"}, {"frequency_cm-1": 177, "symmetry": "Au", "allowed_in": "infrared", "gruneisen_parameter": -1.1, "slope_cm-1_per_GPa": -3.2, "kinetic_energy_and_motion": "O 75%, Cu 20%; bends As₂O₇ groups"}, {"frequency_cm-1": 182, "symmetry": "Ag", "allowed_in": "Raman", "gruneisen_parameter": 0.18, "slope_cm-1_per_GPa": 0.6, "kinetic_energy_and_motion": "Cu 44%, As 36%, O 20%"}, {"frequency_cm-1": 188, "symmetry": "Au", "allowed_in": "infrared", "gruneisen_parameter": 0.23, "slope_cm-1_per_GPa": 0.7, "kinetic_energy_and_motion": "O 51%, As 31%, Cu 18%; turns As₂O₇ groups"}, {"frequency_cm-1": 210, "symmetry": "Au", "allowed_in": "infrared", "gruneisen_parameter": 0.01, "slope_cm-1_per_GPa": 0.1, "kinetic_energy_and_motion": "Cu 58%, As 25%, O 17%"}, {"frequency_cm-1": 210, "symmetry": "Bg", "allowed_in": "Raman", "gruneisen_parameter": -0.22, "slope_cm-1_per_GPa": -0.8, "kinetic_energy_and_motion": "O 48%, As 44%"}, {"frequency_cm-1": 221, "symmetry": "Bu", "allowed_in": "infrared", "gruneisen_parameter": -0.39, "slope_cm-1_per_GPa": -1.4, "kinetic_energy_and_motion": "O 63%, Cu 27%"}, {"frequency_cm-1": 229, "symmetry": "Ag", "allowed_in": "Raman", "gruneisen_parameter": 0.76, "slope_cm-1_per_GPa": 2.9, "kinetic_energy_and_motion": "O 73%, As 22%; bends As₂O₇ groups"}, {"frequency_cm-1": 237, "symmetry": "Bu", "allowed_in": "infrared", "gruneisen_parameter": 0.6, "slope_cm-1_per_GPa": 2.3, "kinetic_energy_and_motion": "O 47%, As 39%; bends As₂O₇ groups"}, {"frequency_cm-1": 248, "symmetry": "Bg", "allowed_in": "Raman", "gruneisen_parameter": 0.58, "slope_cm-1_per_GPa": 2.4, "kinetic_energy_and_motion": "Cu 48%, O 47%"}, {"frequency_cm-1": 254, "symmetry": "Au", "allowed_in": "infrared", "gruneisen_parameter": 0.19, "slope_cm-1_per_GPa": 0.8, "kinetic_energy_and_motion": "O 68%, As 23%; bends As₂O₇ groups"}, {"frequency_cm-1": 254, "symmetry": "Bg", "allowed_in": "Raman", "gruneisen_parameter": 1.21, "slope_cm-1_per_GPa": 5.1, "kinetic_energy_and_motion": "O 50%, Cu 25%, As 24%"}, {"frequency_cm-1": 271, "symmetry": "Bu", "allowed_in": "infrared", "gruneisen_parameter": 0.64, "slope_cm-1_per_GPa": 2.9, "kinetic_energy_and_motion": "O 77%, Cu 19%"}, {"frequency_cm-1": 281, "symmetry": "Ag", "allowed_in": "Raman", "gruneisen_parameter": 0.86, "slope_cm-1_per_GPa": 4.0, "kinetic_energy_and_motion": "O 47%, As 31%, Cu 22%; bends As₂O₇ groups"}, {"frequency_cm-1": 290, "symmetry": "Bu", "allowed_in": "infrared", "gruneisen_parameter": 0.13, "slope_cm-1_per_GPa": 0.6, "kinetic_energy_and_motion": "O 82%; bends As₂O₇ groups"}, {"frequency_cm-1": 293, "symmetry": "Bg", "allowed_in": "Raman", "gruneisen_parameter": 0.88, "slope_cm-1_per_GPa": 4.3, "kinetic_energy_and_motion": "O 84%; bends As₂O₇ groups"}, {"frequency_cm-1": 295, "symmetry": "Au", "allowed_in": "infrared", "gruneisen_parameter": 0.39, "slope_cm-1_per_GPa": 1.9, "kinetic_energy_and_motion": "O 40%, As 39%, Cu 21%; bends As₂O₇ groups"}, {"frequency_cm-1": 302, "symmetry": "Ag", "allowed_in": "Raman", "gruneisen_parameter": -0.28, "slope_cm-1_per_GPa": -1.4, "kinetic_energy_and_motion": "O 64%, Cu 29%"}, {"frequency_cm-1": 319, "symmetry": "Bu", "allowed_in": "infrared", "gruneisen_parameter": -0.08, "slope_cm-1_per_GPa": -0.4, "kinetic_energy_and_motion": "O 57%, As 30%; bends As₂O₇ groups"}, {"frequency_cm-1": 347, "symmetry": "Au", "allowed_in": "infrared", "gruneisen_parameter": -0.08, "slope_cm-1_per_GPa": -0.5, "kinetic_energy_and_motion": "O 71%, As 17%; bends As₂O₇ groups"}, {"frequency_cm-1": 350, "symmetry": "Ag", "allowed_in": "Raman", "gruneisen_parameter": 0.63, "slope_cm-1_per_GPa": 3.6, "kinetic_energy_and_motion": "O 68%, As 22%; bends As₂O₇ groups"}, {"frequency_cm-1": 359, "symmetry": "Bg", "allowed_in": "Raman", "gruneisen_parameter": -0.29, "slope_cm-1_per_GPa": -1.7, "kinetic_energy_and_motion": "O 69%, As 25%; bends As₂O₇ groups"}, {"frequency_cm-1": 367, "symmetry": "Bu", "allowed_in": "infrared", "gruneisen_parameter": 0.75, "slope_cm-1_per_GPa": 4.6, "kinetic_energy_and_motion": "O 59%, As 23%, Cu 19%"}, {"frequency_cm-1": 368, "symmetry": "Ag", "allowed_in": "Raman", "gruneisen_parameter": 0.51, "slope_cm-1_per_GPa": 3.1, "kinetic_energy_and_motion": "O 48%, As 29%, Cu 24%; bends As₂O₇ groups"}, {"frequency_cm-1": 381, "symmetry": "Bg", "allowed_in": "Raman", "gruneisen_parameter": 0.88, "slope_cm-1_per_GPa": 5.5, "kinetic_energy_and_motion": "O 53%, Cu 26%, As 21%; stretches Cu–O"}, {"frequency_cm-1": 381, "symmetry": "Au", "allowed_in": "infrared", "gruneisen_parameter": 0.1, "slope_cm-1_per_GPa": 0.6, "kinetic_energy_and_motion": "O 88%; bends As₂O₇ groups"}, {"frequency_cm-1": 391, "symmetry": "Ag", "allowed_in": "Raman", "gruneisen_parameter": -0.57, "slope_cm-1_per_GPa": -3.7, "kinetic_energy_and_motion": "O 97%; bends As₂O₇ groups"}, {"frequency_cm-1": 406, "symmetry": "Au", "allowed_in": "infrared", "gruneisen_parameter": 0.36, "slope_cm-1_per_GPa": 2.5, "kinetic_energy_and_motion": "O 64%, Cu 19%, As 17%; stretches Cu–O"}, {"frequency_cm-1": 445, "symmetry": "Bg", "allowed_in": "Raman", "gruneisen_parameter": 0.34, "slope_cm-1_per_GPa": 2.5, "kinetic_energy_and_motion": "O 79%; bends As₂O₇ groups"}, {"frequency_cm-1": 448, "symmetry": "Bu", "allowed_in": "infrared", "gruneisen_parameter": 0.48, "slope_cm-1_per_GPa": 3.6, "kinetic_energy_and_motion": "O 83%; bends As₂O₇ groups"}, {"frequency_cm-1": 484, "symmetry": "Bg", "allowed_in": "Raman", "gruneisen_parameter": 0.19, "slope_cm-1_per_GPa": 1.6, "kinetic_energy_and_motion": "O 95%; bends As₂O₇ groups"}, {"frequency_cm-1": 486, "symmetry": "Ag", "allowed_in": "Raman", "gruneisen_parameter": -0.12, "slope_cm-1_per_GPa": -0.9, "kinetic_energy_and_motion": "O 63%, As 36%"}, {"frequency_cm-1": 499, "symmetry": "Au", "allowed_in": "infrared", "gruneisen_parameter": -0.06, "slope_cm-1_per_GPa": -0.5, "kinetic_energy_and_motion": "O 67%, As 28%; stretches Cu–O"}, {"frequency_cm-1": 514, "symmetry": "Ag", "allowed_in": "Raman", "gruneisen_parameter": 0.53, "slope_cm-1_per_GPa": 4.5, "kinetic_energy_and_motion": "O 82%; bends As₂O₇ groups"}, {"frequency_cm-1": 520, "symmetry": "Au", "allowed_in": "infrared", "gruneisen_parameter": 0.53, "slope_cm-1_per_GPa": 4.5, "kinetic_energy_and_motion": "O 83%; bends As₂O₇ groups"}, {"frequency_cm-1": 533, "symmetry": "Bu", "allowed_in": "infrared", "gruneisen_parameter": 0.2, "slope_cm-1_per_GPa": 1.7, "kinetic_energy_and_motion": "O 85%; bends As₂O₇ groups"}, {"frequency_cm-1": 756, "symmetry": "Bu", "allowed_in": "infrared", "gruneisen_parameter": 0.73, "slope_cm-1_per_GPa": 9.2, "kinetic_energy_and_motion": "O 87%; stretches As–O"}, {"frequency_cm-1": 775, "symmetry": "Au", "allowed_in": "infrared", "gruneisen_parameter": 0.65, "slope_cm-1_per_GPa": 8.3, "kinetic_energy_and_motion": "O 84%, As 16%; stretches As–O antisymmetrically"}, {"frequency_cm-1": 798, "symmetry": "Bg", "allowed_in": "Raman", "gruneisen_parameter": 0.9, "slope_cm-1_per_GPa": 11.9, "kinetic_energy_and_motion": "O 91%; stretches As–O"}, {"frequency_cm-1": 803, "symmetry": "Bu", "allowed_in": "infrared", "gruneisen_parameter": 0.6, "slope_cm-1_per_GPa": 8.0, "kinetic_energy_and_motion": "O 84%, As 15%; stretches As–O antisymmetrically"}, {"frequency_cm-1": 822, "symmetry": "Ag", "allowed_in": "Raman", "gruneisen_parameter": 0.58, "slope_cm-1_per_GPa": 7.9, "kinetic_energy_and_motion": "O 86%; stretches As–O antisymmetrically"}, {"frequency_cm-1": 836, "symmetry": "Au", "allowed_in": "infrared", "gruneisen_parameter": 0.37, "slope_cm-1_per_GPa": 5.1, "kinetic_energy_and_motion": "O 87%; stretches As–O"}, {"frequency_cm-1": 858, "symmetry": "Ag", "allowed_in": "Raman", "gruneisen_parameter": 0.52, "slope_cm-1_per_GPa": 7.4, "kinetic_energy_and_motion": "O 88%; stretches As–O"}, {"frequency_cm-1": 865, "symmetry": "Bu", "allowed_in": "infrared", "gruneisen_parameter": 0.99, "slope_cm-1_per_GPa": 14.3, "kinetic_energy_and_motion": "O 93%; stretches As–O antisymmetrically"}, {"frequency_cm-1": 871, "symmetry": "Bg", "allowed_in": "Raman", "gruneisen_parameter": 0.45, "slope_cm-1_per_GPa": 6.5, "kinetic_energy_and_motion": "O 82%, As 18%; stretches As–O antisymmetrically"}, {"frequency_cm-1": 881, "symmetry": "Bg", "allowed_in": "Raman", "gruneisen_parameter": 0.84, "slope_cm-1_per_GPa": 12.3, "kinetic_energy_and_motion": "O 96%; stretches As–O"}, {"frequency_cm-1": 907, "symmetry": "Ag", "allowed_in": "Raman", "gruneisen_parameter": 0.04, "slope_cm-1_per_GPa": 0.6, "kinetic_energy_and_motion": "O 90%; stretches As–O"}, {"frequency_cm-1": 910, "symmetry": "Bu", "allowed_in": "infrared", "gruneisen_parameter": -0.02, "slope_cm-1_per_GPa": -0.2, "kinetic_energy_and_motion": "O 87%; stretches As–O"}, {"frequency_cm-1": 912, "symmetry": "Au", "allowed_in": "infrared", "gruneisen_parameter": 0.0, "slope_cm-1_per_GPa": 0.0, "kinetic_energy_and_motion": "O 88%; stretches As–O"}, {"frequency_cm-1": 934, "symmetry": "Bg", "allowed_in": "Raman", "gruneisen_parameter": 0.19, "slope_cm-1_per_GPa": 2.9, "kinetic_energy_and_motion": "O 85%, As 15%; stretches As–O antisymmetrically"}], "bulk_modulus_GPa": 60, "percent_change_of_axes_for_1_percent_of_volume": {"a": 0.77, "b": 0.1, "c": 0.32}}, "structure": {"cell": {"a": 7.385, "b": 8.224, "c": 9.829, "beta": 112.04}, "sites": [["Cu", "8f", 0.0333, 0.1836, 0.49], ["As", "8f", 0.1945, 0.4854, 0.7062], ["O", "4e", 0, 0.5849, 0.25], ["O", "8f", 0.1136, -0.0001, 0.6306], ["O", "8f", 0.1575, 0.3413, 0.1151], ["O", "8f", 0.2322, 0.3312, 0.6086]], "relaxed_in": "r²SCAN", "starting_structure": "a measured one from the Crystallography Open Database"}, "ground_state": {"method": "r²SCAN", "program": "dft", "energy_above_hull_meV_per_atom": 1, "magnetic_order": "antiferromagnetic"}, "notes_on_the_results": {"notes": ["The lines at 69 and 86 cm⁻¹ move too unevenly on the two sides to have a single slope. Squeezing and stretching give Grüneisen parameters of 5.88 and 0.35 at 69 cm⁻¹; 5.37 and 2.58 at 86 cm⁻¹. Any other figure for such a line is the mean of the two sides', and counts as no value.", "A separate calculation of its harmonic spectrum, by frozen waves, found no imaginary mode at its own wavevectors.", "The remaining notes are on the crystal's structure and ground state.", "Without a U, the gap in r²SCAN of a compound with moments on an open d shell can be several times too narrow."]}, "run_times": {"this_property": ["r²SCAN relaxation in a fixed cell, 7 runs (44 atoms, 72 k-points, spin-polarised): from 44 s (2 steps) to 1.8 min (6 steps) on 16 vCPUs (AMD EPYC), summing to 9.6 min.", "r²SCAN finite-difference Γ-point phonons with their ground state, 3 runs (44 atoms, 48 k-points, spin-polarised): 19 to 43 min each on 16 vCPUs (AMD EPYC), summing to 83 min.", "Together these used 25 vCPU-hours."]}}